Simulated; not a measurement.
{"formula": "MgAu4Zn2In", "space_group": "R-3m", "property": "optical response and colour of a metal", "method": {"name": "r²SCAN", "program": "dft", "known_error": "In our tests on 21 metals, its reflectance near 633 nm missed the measured one by 4 percentage points in the median, but by 19 to 28 in copper, TiN and AuAl₂, and in an earlier test by 38 in VN."}, "notes": ["The spectrum is that of independent particles, without local fields or spin–orbit coupling. The free electrons' damping isn't calculated, but taken as 0.1 eV. The transitions between bands are smeared by 0.1 eV, and their lifetimes, which would smooth peaks and dips, are left out.", "A reflectance is a flat surface's at normal incidence, and the colour is that of its mirror reflection in daylight. They and ε are means over polarisations. The film is free-standing and has that mean ε, and the sunlight is AM1.5G. The sphere is far smaller than the wavelength, and a value for a range is a mean over photon energy. The dip is the lowest clear local minimum from 390 to 750 nm, and its place is only rough.", "r²SCAN puts the filled d bands of Au too high, so any transitions from them begin too low, in a true metal by some tenths of an eV.", "The lowest plasmon is taken as the first energy at which ε₁ rises through zero with an ε₂ under 2, or under 5 if that zero is sharp."], "values": {"unscreened_plasma_energy_of_free_electrons_eV": 8.34, "least_unscreened_plasma_energy_over_polarisations_eV": 8.07, "polarisation_of_plasmon_and_onset": "none, as they are those of the mean ε", "lowest_plasmon_eV": null, "interband_onset_eV": null, "reflectance_percent": {"450 nm": 82, "550 nm": 81, "633 nm": 77, "650 nm": 77}, "permittivity_at_633_nm": {"ε1": -23, "ε2": 22}, "dip_in_reflectance": {"wavelength_nm": 630, "reflectance_percent": 77}, "interband_ε2": {"0.5 eV": 72, "0.75 eV": 34, "1 eV": 32, "1.25 eV": 30, "1.5 eV": 26, "2 eV": 21, "3 eV": 5.2, "5 eV": 2.8}, "plasmonic_quality_−ε1/ε2_at_633_nm": 1.0, "colour_CIELAB": {"L*": 92, "a*": -2, "b*": -1, "C*": 2}, "sunlight_absorbed_by_an_opaque_piece_percent": 18, "daylight_through_a_10_nm_film_percent": 17, "width_of_hyperbolic_range_eV": 0.0, "absorption_of_a_small_sphere_in_water_um2_per_um3": {"400 to 700 nm": 9.0, "700 to 1350 nm": 2.4}, "mean_interband_ε2_from_800_to_2500_nm": 35}, "structure": {"cell": {"a": 4.546, "c": 23.061}, "sites": [["Mg", "3a", 0, 0, 0], ["Au", "6c", 0, 0, 0.1191], ["Au", "6c", 0, 0, 0.3737], ["Zn", "6c", 0, 0, 0.2551], ["In", "3b", 0, 0, 0.5]], "relaxed_in": "r²SCAN", "starting_structure": "a calculated one from the Alexandria database"}, "ground_state": {"method": "r²SCAN", "program": "dft", "energy_above_hull_meV_per_atom": 58, "magnetic_order": "none"}, "notes_on_the_results": {"notes": ["The free electrons' plasma energy is 8.34 eV (8.5 across c and 8.1 along c). The mean ε₁ first rises through zero at 8.73 eV, but with an ε₂ of 2.7 that is too damped to count as a plasmon. With such a loss a zero counts only if its width is under a fifth of its energy, and this one's width is more than that energy. The mean ε has no plasmon up to 21 eV.", "Up to 8 eV, the mean ε₂ of the transitions between bands has a local peak of 3.5 at 6.1 eV. It is already over 1 at 0.3 eV, the lowest energy that is looked at, so no onset is given.", "At 633 nm, depending on the polarisation, it reflects 76% across c and 80% along c, a contrast of 4 points.", "Between 0.5 and 5 eV, a small sphere of it in water absorbs with its most prominent peak at 4.34 eV, where its cross-section for each volume is 170 μm² per μm³ and ε is −3.3 + 2.5i. The sphere's plasmon needs ε₁ near −3.5 and a small ε₂."]}, "run_times": {"this_property": ["r²SCAN single point with independent-particle optics (8 atoms, 500 k-points, 105 bands, k·p interpolation between the k-points): 77 s on 4 vCPUs (AMD EPYC)."]}}